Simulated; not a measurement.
{"formula": "Gd2GeCl2", "space_group": "P-3m1", "property": "altermagnetism and spin splitting", "method": {"name": "r²SCAN+rVV10", "program": "dft", "known_error": "Its classing of a given order agreed with a second analysis for all 137 antiferromagnets in our tests, so it is as sure as the calculated order and structure."}, "notes": ["The remaining notes are on the crystal's structure and ground state.", "r²SCAN+rVV10 can choose the wrong magnetic order, or give one to a crystal that really has none."], "caution": "The crystal's structure or ground state is in some doubt; see the notes after the results.", "structure": {"cell": {"a": 4.123, "c": 9.106}, "sites": [["Gd", "2d", "1/3", "2/3", 0.1794], ["Ge", "1a", 0, 0, 0], ["Cl", "2d", "1/3", "2/3", 0.6513]], "relaxed_in": "r²SCAN+rVV10", "starting_structure": "a calculated one, made by putting other elements into a structure from the Materials Project or the Crystallography Open Database and relaxing it with the learned potential PET-OMat"}, "values": {"is_altermagnet": false, "largest_spin_moment_within_a_sphere_μB": 7.03}, "ground_state": {"method": "r²SCAN+rVV10", "program": "dft", "energy_above_hull_meV_per_atom": 0, "magnetic_order": "antiferromagnetic"}, "notes_on_the_results": {"notes": ["In the calculated order, spins are opposed in 1/3 of the Gd–Gd pairs at 4.04 Å and in 2/3 at 4.12 Å. The real crystal's pattern can be another.", "It isn't an altermagnet, since a translation takes one spin's atoms to the other's, which makes the two spins' bands the same at every k-point. None of the orders that were searched is one.", "The remaining notes are on the crystal's structure and ground state.", "In r²SCAN+rVV10, a gap as narrow as this crystal's is often half the real one, or less."]}}